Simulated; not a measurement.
{"formula": "Ba4Au3Ge", "space_group": "Pmm2", "property": "relaxed structure and formation energy", "method": {"name": "r²SCAN", "program": "dft", "known_error": "On alloys and other crystals with few anions or none in our tests, it missed measured formation enthalpies by 0.05 eV per atom and volumes by 1.5% on average. Its competing phases and elements may have used any of our builds. Put on one zero, their energies agreed within 0.13 meV per atom in nine of ten, but about one magnetic run in fifty ended in another state."}, "notes": ["A learned potential took the relaxation's first steps, and DFT finished it. No distortion of lower symmetry was looked for, except any that an order of spins or orbitals brings, so the crystal may be unstable against one.", "The values with spin–orbit coupling rest on a further run, with no atom moved. All the others leave it out.", "The hull is built from a list of measured and predicted phases of these elements, in the same method. Most of those were relaxed by a learned potential and then loosely by DFT, which in a few left the potential's cell as it was.", "In our tests the cohesive energies of 22 transition metals missed by 0.4 eV per atom on average, and a compound carries its elements' errors in proportion.", "The states at the Fermi level are averaged over about 0.1 eV.", "A label such as Ba1 counts that element's sites, in the structure's order.", "The formation energy is relative to bcc Ba, fcc Au and diamond Ge.", "Our list of phases has no other structure of this formula, so none was compared."], "values": {"formation_energy_eV_per_atom": -0.722, "energy_above_hull_meV_per_atom": 49, "cohesive_energy_eV_per_atom": 3.51, "band_gap_eV": 0.0, "states_at_fermi_level_per_eV_per_atom": 0.6, "unenhanced_sommerfeld_coefficient_mJ_per_K2_per_mol_of_atoms": 1.42, "density_g_per_cm3": 7.48, "volume_Å3_per_atom": 33.66, "magnetic_order": "none", "formation_energy_with_spin_orbit_eV_per_atom": -0.72, "band_gap_with_spin_orbit_eV": 0.0, "states_at_fermi_level_with_spin_orbit_per_eV_per_atom": 0.62, "dimensions_of_bonding": 3, "is_polar": true, "nearest_neighbours_Å": {"Au–Ge": 2.82, "Au–Au": 2.97, "Ba–Au": 3.34, "Ba–Ge": 3.34}, "neighbours": {"Ba1": "3 Au (2 at 3.34 and 1 at 3.43 Å), 4 Ge at 3.48 Å and 6 Ba (2 at 4.02 and 4 at 4.26 Å)", "Ba2": "2 Ge at 3.34 Å, 5 Au (1 at 3.44 and 4 at 3.48 Å) and 6 Ba (2 at 4.02 and 4 at 4.30 Å)", "Ba3": "7 Au (6 at 3.46 and 1 at 3.54 Å) and 6 Ba (2 at 4.12 and 4 at 4.30 Å)", "Ba4": "6 Au (4 at 3.47 and 2 at 3.50 Å), 1 Ge at 3.48 Å and 6 Ba (2 at 4.12 and 4 at 4.26 Å)", "Au1 and Au2": "2 Au at 2.97 Å (108° apart) and 7 Ba at 3.43 to 3.50 Å", "Au3": "2 Ge at 2.82 Å (117° apart) and 7 Ba (2 at 3.34, 4 at 3.48 and 1 at 3.54 Å)", "Ge": "2 Au at 2.82 Å (117° apart) and 7 Ba (2 at 3.34 and 5 at 3.48 Å)"}, "lowest_mixture_of_other_formulas": [{"formula": "BaAu", "space_group": "Pnma", "share_of_atoms": 0.75, "formation_energy_eV_per_atom": -0.789, "structure_is_from": "the Materials Project"}, {"formula": "BaGe", "space_group": "Cmcm", "share_of_atoms": 0.25, "formation_energy_eV_per_atom": -0.719, "structure_is_from": "the Materials Project"}], "energy_above_that_mixture_meV_per_atom": 49}, "structure": {"cell": {"a": 4.739, "b": 4.798, "c": 11.846}, "sites": [["Ba", "1a", 0, 0, 0], ["Ba", "1b", 0, 0.5, 0.2728], ["Ba", "1c", 0.5, 0, 0.4977], ["Ba", "1d", 0.5, 0.5, 0.7802], ["Au", "1a", 0, 0, 0.7106], ["Au", "1b", 0, 0.5, 0.5633], ["Au", "1c", 0.5, 0, 0.1988], ["Ge", "1d", 0.5, 0.5, 0.0739]], "relaxed_in": "r²SCAN", "before_relaxation": {"source": "a calculated one from the Alexandria database", "space_group": "Pmm2", "cell": {"a": 4.784, "b": 4.826, "c": 12.01}, "sites": [["Ba", "1a", 0, 0, 0], ["Ba", "1b", 0, 0.5, 0.2726], ["Ba", "1c", 0.5, 0, 0.4968], ["Ba", "1d", 0.5, 0.5, 0.7799], ["Au", "1a", 0, 0, 0.7112], ["Au", "1b", 0, 0.5, 0.5626], ["Au", "1c", 0.5, 0, 0.1998], ["Ge", "1d", 0.5, 0.5, 0.0736]]}}, "notes_on_the_results": {"notes": ["No lower state came from starting with parallel spins."]}, "run_times": {"relaxation_and_ground_state": ["The learned potential PET-MAD, first guess at the structure, which DFT may not use (8 atoms): 19 s on 4 vCPUs (AMD EPYC).", "r²SCAN single point, 5 runs (8 atoms): from 15 s (144 k-points, spin-polarised, light settings) to 48 s (336 k-points) on 4 vCPUs, summing to 2.5 min.", "r²SCAN relaxation (8 atoms, 168 k-points, 6 steps): 27 s on 16 vCPUs (Intel Xeon).", "r²SCAN single point with band energies (8 atoms, 168 k-points, bands at 158 k-points): 13 s on 16 vCPUs (Intel Xeon).", "r²SCAN single point with density of states (8 atoms, 72 k-points, 576-point k-mesh for the density of states): 22 s on 4 vCPUs (AMD EPYC).", "r²SCAN+SOC single point with density of states (8 atoms, 72 k-points, 576-point k-mesh for the density of states): 44 s on 16 vCPUs (Intel Xeon).", "Together these used 35 vCPU-minutes."]}}